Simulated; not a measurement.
{"formula": "KSr2SbCl8", "space_group": "P2/m", "property": "band gap", "method": {"name": "HSE06, without phonons or spin–orbit coupling, but for the values that name the coupling", "program": "dft", "known_error": "In our tests on 31 oxides and halides of Zn, Cd, Ga, In, Ge, Sn or Sb, HSE06's gap was nearly always narrower than the measured one, by 0.55 eV on average."}, "notes": ["The change that spin–orbit coupling makes to the gap is from HSE06 made self-consistent with it.", "Coordinates of k are in the reciprocal axes of the conventional cell."], "structure": {"cell": {"a": 6.457, "b": 8.89, "c": 6.515, "beta": 90.39}, "sites": [["K", "1a", 0, 0, 0], ["Sr", "2l", 0.5, 0.2483, 0.5], ["Sb", "1b", 0, 0.5, 0], ["Cl", "2m", 0.2569, 0, 0.3759], ["Cl", "2n", 0.2403, 0.5, 0.3429], ["Cl", "4o", 0.2422, 0.2836, 0.8598]], "relaxed_in": "r²SCAN+rVV10", "starting_structure": "a calculated one from the Alexandria database"}, "values": {"band_gap_eV": 3.92, "gap_type": "direct", "valence_top_at": "zone-boundary point k = (0.5, 0.5, 0)", "conduction_bottom_at": "zone-boundary point k = (0.5, 0.5, 0)", "least_direct_gap_eV": 3.92, "band_gap_with_spin_orbit_eV": 3.79, "least_direct_gap_with_spin_orbit_eV": 3.79}, "ground_state": {"method": "r²SCAN+rVV10", "program": "dft", "energy_above_hull_meV_per_atom": 89, "band_gap_eV": 3.34, "band_gap_with_spin_orbit_eV": 3.22, "magnetic_order": "none"}, "run_times": {"this_property": ["HSE06 single point with band energies, 2 runs (12 atoms): 12 s (12 k-points, bands at 2 k-points) and 31 s (16 k-points, bands at 7 k-points) on 16 vCPUs (Intel Xeon).", "HSE06+SOC single point with band energies (12 atoms, 12 k-points, bands at 2 k-points): 64 s on 16 vCPUs (Intel Xeon).", "Together these used 29 vCPU-minutes."]}}